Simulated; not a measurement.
{"fragment": "H2", "formula": "H2", "covered_by": "Cl*, 14 in the cell, or 9.6 a nm²", "face": "θ-CuAl₂(001)", "about": "Part of a network of reactions for the thermal atomic layer deposition of CuAl2 on itself. The slab was cut from the crystal at rev-vdW-DF2's lattice (a = 6.044, c = 4.870 Å), and is 7.1 Å thick, with its lowest 55% of atoms held and Al outermost. In rev-vdW-DF2 it had the lowest surface energy of 29 endings of 9 low-index faces that aren't polar, each in its smallest cell, at chemical potentials midway between those of the film's equilibria with its two neighbouring solids. In rev-vdW-DF2's tests of this slab with Cl, CO and an adatom, a finer k-mesh than the energies' moved an energy of adsorption by up to 0.07 eV (5.8%), a wider cell (where the site was the same) by 0.02 eV (1.8%), and more held layers by 0.10 eV (8.0%), where the percentages are of those energies' mean size. The film is taken to be this form of the crystal, though it may grow in another, or be amorphous.", "method": "Plane-wave PAW DFT in our DFT code. rev-vdW-DF2 made the structures and vibrations, from starts that learned potentials proposed, and r²SCAN+rVV10, optB88-vdW and RPBE are single points on those structures. optB88-vdW is close kin to rev-vdW-DF2, so their agreement shows little. RPBE has no dispersion, so it binds large fragments too weakly, to the slab and to each other. A star marks what is adsorbed. Energies are electronic, with no zero-point energy unless they say so. PET-MAD ran with D3 dispersion. The slab is Al64Cu24, with its lowest 48 atoms held, in a cell of 1.46 nm² by 25 Å, with a dipole correction. Its k-mesh is 3×3 for structures and 3×3 for energies, which are extrapolated from a Gaussian smearing of 0.2 eV. Each energy had a search for lower electronic states. rev-vdW-DF2's also tested for a magnet, and the other methods have spin only where it found one. In a bond or a structure the slab's atoms are marked (s) and the layer's (l), and z is from the slab's highest atom under the layer alone. Atoms count as bonded within 1.22 times the sum of their covalent radii plus 0.1 Å, and hollows of different stacking aren't told apart. Wavenumbers are with the slab held still, so by the reduced mass the stretch of a bond to one of its atoms is too low, by up to about half where that atom is much the lighter. The layer is held still too, so the stretch of a heavy atom's bond to one of its light atoms can be several times too low. The layer's copies are spectators, and whatever the equation names is added to them. Every structure has that same count, which stay whole on the slab but are arranged anew, and its energy is taken against the layer alone, as its own search arranged it, which needn't be the lowest way. What is added can squeeze the spectators into the rest of a small cell, which can cost more than on a wide face at this coverage. Only a metal atom that is added, bare or in a complex, may bond to spectators, and not if one of its ligands is their like. Any other bond to one counts as another species, and so as another step. Whether such a layer would form, or last at a process's temperature, isn't tested here.", "the_layer_alone_in_rev-vdW-DF2": {"copies_by_their_bonds": {"Cl to 2 Al": 8, "Cl to 1 Al": 5, "Cl to 3 Al": 1}, "it_rebuilds_the_face": "It moves atoms of the slab by up to about 1.7 Å."}, "known_errors": ["Against 9 binding energies of H, O and small molecules on Ru, Rh and Ir, derived from measurements, the mean absolute error was 0.33 eV (29% of the mean size) in rev-vdW-DF2, 0.49 (43%) in r²SCAN+rVV10, 0.33 (29%) in optB88-vdW and 0.29 (25%) in RPBE. In rev-vdW-DF2, all of them were too strong. RPBE's error is mostly that of NH₃ and two alkanes, which it binds too weakly or not at all. In rev-vdW-DF2, 7 differences between them of over 0.2 eV (0.61 on average) were 25% off, and 100% had the right sign. So rev-vdW-DF2 missed our pass mark (0.2 eV and 25%, with differences under 50% off and 85% right in sign). Trends between faces are barely tested. No measured case had a halogen, a precursor or a large ligand, or was on Mo or a compound.", "That check is of clean faces. Among spectators only two values were checked, water's binding among O on Ru and CO's barrier to burning among O on Rh (with 0.44 of a layer, against the measured 0.5), and the mean absolute error was 0.18 eV (20% of the mean size) in rev-vdW-DF2, 0.33 (37%) in r²SCAN+rVV10, 0.18 (21%) in optB88-vdW and 0.27 (30%) in RPBE. These are too few for a pass.", "A lower arrangement may exist. A fragment that is no step's reactant has seldom had such a start.", "Of 161 random states and tops on covered faces, a search twice as long from another seed found one lower by over 0.1 eV for 29 (18%), by 1.12 eV at most, and only a higher one for 25. It found one for 1 of the 2 that had none.", "In 14 random cases with no spin in the narrower cells, VASP's r²SCAN+rVV10 gave the saddles' heights over their two ends within 0.008 eV of this program's on average (1.0% of their mean size), and 0.04 eV at worst."], "search": "The learned potential PET-MAD relaxed 112 starts, and then 64 changes to the lowest. The starts brought the free molecule down onto the layer or into a hole in it, or took its poses from the clean face, so a lower form may lie behind a barrier. Some were set aside, as one of the slab's atoms left its site (5 starts). Another learned potential relaxed the lowest again. DFT relaxed 5 of the proposed structures.", "reaction": "H2(g) → H2*", "its_energy_eV": {"covered": {"rev-vdW-DF2": -0.11, "r²SCAN+rVV10": -0.08, "optB88-vdW": -0.19, "RPBE": -0.05, "range": "0.14 eV, 130% of their mean size (0.11 eV without RPBE)", "signs": "agree"}, "clean": {"rev-vdW-DF2": -0.05, "r²SCAN+rVV10": -0.05, "optB88-vdW": -0.06, "RPBE": 0.01}}, "rise_from_the_clean_face_eV": {"rev-vdW-DF2": -0.05, "r²SCAN+rVV10": -0.04, "optB88-vdW": -0.12, "RPBE": -0.06, "range": "0.08 eV, of values near zero (0.08 eV without RPBE)", "signs": "agree"}, "in_rev-vdW-DF2": {"bonded": "it lies clear of the slab", "bonded_on_the_clean_face": "no bond to the slab", "bonds_to_the_slab_Å": "none, and the nearest contact is 4.29 Å", "own_bonds_Å": {"H1–H2": 0.75}, "bader_charge_e": -0.0, "bader_charges_e": {"H1": 0.0, "H2": -0.01}, "work_function_eV": {"the_layer_alone": 5.3, "with_it": 5.34}, "wavenumbers_cm-1": "65 100 142 170 233 4272", "to_the_nearest_spectators_Å": ["H1–Cl(l) 3.08", "H2–Cl(l) 3.17", "H1–Cl(l) 3.38"], "structure_Å": "H1 0.00 0.00 3.04; H2 -0.58 -0.47 3.13; Cl(l) 2.27 1.18 1.32; Cl(l) -1.77 -2.70 1.23; Cl(l) -0.69 2.41 0.78"}, "notes_on_the_results": {"doubts": ["H2*, with the layer, moves an atom of the slab by about 1.88 Å, so it doesn't simply lie on the face as that was cut."]}, "run_times": ["a search for a fragment's layers with the learned potential PET-MAD (108 atoms): 1,717 s on 16 vCPUs (AMD EPYC).", "anneals by molecular dynamics, and relaxations with a learned potential, and not DFT (102 atoms): 121 s on one shared H100.", "relaxations with a learned potential, and not DFT, 2 runs (102 to 104 atoms): 2 s each on one shared H100.", "rev-vdW-DF2 relaxation of a slab in our DFT code, 10 runs (102 to 104 atoms): 93 to 788 s each on 16 vCPUs (AMD EPYC, Intel Xeon).", "rev-vdW-DF2 single point on a slab in our DFT code, with a search for lower electronic states, 4 runs (102 to 104 atoms): 52 to 402 s each on 16 vCPUs (AMD EPYC).", "a search for a fragment's poses with the learned potential PET-MAD (90 atoms): 139 s on 16 vCPUs (AMD EPYC).", "a search for a fragment's poses among spectators with the learned potential PET-MAD (104 atoms): 716 s on 16 vCPUs (Intel Xeon).", "r²SCAN+rVV10 single point on a slab in our DFT code, with a search for lower electronic states, 2 runs (102 to 104 atoms): 184 to 311 s each on 16 vCPUs (Intel Xeon).", "optB88-vdW single point on a slab in our DFT code, with a search for lower electronic states, 2 runs (102 to 104 atoms): 53 to 55 s each on 16 vCPUs (AMD EPYC).", "RPBE single point on a slab in our DFT code, with a search for lower electronic states, 2 runs (102 to 104 atoms): 51 to 73 s each on 16 vCPUs (AMD EPYC, Intel Xeon).", "rev-vdW-DF2 force constants of an adsorbate by finite differences in our DFT code (104 atoms): 1,704 s on 16 vCPUs (Intel Xeon)."]}